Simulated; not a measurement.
{"formula": "Rb2KScBr6", "space_group": "C2/m", "property": "effective masses", "method": {"name": "r²SCAN+rVV10 without spin–orbit coupling or phonons, as the bare bands' conductivity masses, averaged over each edge's carriers at 300 K", "program": "The DFT code and BoltzTraP2 26.3.1"}, "notes": ["A carrier's mass is the harmonic mean over directions.", "The distance to the next band is the least at one k-point, among the states within 0.1 eV of the edge.", "Coordinates of k are in the reciprocal axes of the conventional cell.", "The remaining notes are on the crystal's structure and ground state.", "The gap of a halide in r²SCAN+rVV10 is typically 25 to 35% too narrow, by our tests."], "caution": "Some of these results are doubtful; see the notes after them.", "values": {"electron_mass_mₑ": 6.8, "electron_masses_by_direction_mₑ": {"along b": 4.4, "at 8° from c": 7.8, "at 8° from the normal to the bc plane": 11}, "electron_density_of_states_mass_mₑ": 9.7, "effective_density_of_conduction_states_at_300_K_per_cm3": 7.6e+20, "conduction_bottom_at": "zone-boundary point k = (1, 0, 0)", "distance_to_the_next_conduction_band_eV": 0.0, "hole_mass_mₑ": 2.8, "hole_masses_by_direction_mₑ": {"along b": 1.1, "at 4° from c": 6.6, "at 4° from the normal to the bc plane": 47}, "hole_density_of_states_mass_mₑ": 6.0, "effective_density_of_valence_states_at_300_K_per_cm3": 3.7e+20, "valence_top_at": "zone-boundary point k = (1, 0, 0)", "distance_to_the_next_valence_band_eV": 0.01}, "structure": {"cell": {"a": 13.313, "b": 7.736, "c": 8.161, "beta": 123.04}, "sites": [["Rb", "4i", 0.2395, 0, 0.7339], ["K", "2a", 0, 0, 0], ["Sc", "2d", 0, 0.5, 0.5], ["Br", "4i", 0.2776, 0, 0.186], ["Br", "8j", 0.058, 0.2605, 0.335]], "relaxed_in": "r²SCAN+rVV10", "starting_structure": "a calculated one from the Open Quantum Materials Database"}, "ground_state": {"method": "r²SCAN+rVV10", "program": "dft", "energy_above_hull_meV_per_atom": 22, "magnetic_order": "none"}, "notes_on_the_results": {"notes": ["The remaining notes are on the crystal's structure and ground state.", "Another structure of this formula, one from OQMD in space group P2_1/c, lies 9 meV per atom below the crystal."], "on_the_method": {"known_error": "We have no test on bands as narrow as its electrons', whose masses depend strongly on the functional, and whose real carriers often hop as small polarons, while in our tests the holes' masses of nine semiconductors were 13% off HSE06's."}}, "run_times": {"this_property": ["r²SCAN+rVV10 single point with band energies, 5 runs (10 atoms, 3×3×3 k-mesh): from 7 s (bands at 46 k-points) to 23 s (bands at 320 k-points) on 16 vCPUs (Intel Xeon), summing to 80 s.", "BoltzTraP2, band interpolation and Boltzmann transport (10 atoms, 10 bands, 561 irreducible k-points): 12 s on 4 vCPUs (AMD EPYC).", "Together these used 22 vCPU-minutes."]}}